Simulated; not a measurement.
{"formula": "Cs2MoO2S2", "space_group": "P2_1/c", "property": "electric field gradients and quadrupole couplings", "method": {"name": "r²SCAN+rVV10", "program": "dft", "known_error": "In our tests on 74 crystals, 83 quadrupole couplings of various elements lay typically 10% from the measured ones, and within 25% four times in five, though small ones can be far off."}, "notes": ["The gradients are for atoms at rest. Vzz is the tensor's principal value of largest size. A coupling is the size of eQVzz/h, for the isotope's tabulated quadrupole moment Q (Stone, IAEA, INDC(NDS)-0833, 2021). A site's number counts its element's sites in the structure's order.", "The remaining notes are on the crystal's structure and ground state.", "The gap in r²SCAN+rVV10 is typically 20 to 30% too narrow, by our tests."], "caution": "Some of these results are doubtful; see the notes after them.", "values": {"sites": {"Cs1": {"Vzz_1e21_V_per_m2": -3.21, "asymmetry": 0.85, "isotope": "133Cs", "quadrupole_coupling_size_MHz": 0.266, "highest_NQR_line_MHz": 0.053}, "Cs2": {"Vzz_1e21_V_per_m2": -1.21, "asymmetry": 0.85, "isotope": "133Cs", "quadrupole_coupling_size_MHz": 0.101, "highest_NQR_line_MHz": 0.02}, "Mo": {"Vzz_1e21_V_per_m2": -4.52, "asymmetry": 0.97, "isotope": "95Mo", "quadrupole_coupling_size_MHz": 2.41, "highest_NQR_line_MHz": 0.639}, "O1": {"Vzz_1e21_V_per_m2": -2.01, "asymmetry": 0.47, "Vzz_axis": "at 72° to its shortest bond (to Mo)", "isotope": "17O", "quadrupole_coupling_size_MHz": 1.25, "highest_NQR_line_MHz": 0.359}, "O2": {"Vzz_1e21_V_per_m2": -2.23, "asymmetry": 0.38, "Vzz_axis": "at 72° to its shortest bond (to Mo)", "isotope": "17O", "quadrupole_coupling_size_MHz": 1.38, "highest_NQR_line_MHz": 0.403}, "S1": {"Vzz_1e21_V_per_m2": -3.39, "asymmetry": 0.73, "isotope": "33S", "quadrupole_coupling_size_MHz": 5.68, "highest_NQR_line_MHz": 3.08}, "S2": {"Vzz_1e21_V_per_m2": -3.8, "asymmetry": 0.97, "isotope": "33S", "quadrupole_coupling_size_MHz": 6.38, "highest_NQR_line_MHz": 3.66}}}, "structure": {"cell": {"a": 7.014, "b": 8.845, "c": 14.189, "beta": 116.24}, "sites": [["Cs", "4e", 0.1563, 0.1953, 0.4495], ["Cs", "4e", 0.3418, 0.52, 0.6968], ["Mo", "4e", 0.2222, 0.7189, 0.4131], ["O", "4e", 0.151, 0.5411, 0.4396], ["O", "4e", 0.408, 0.7088, 0.3626], ["S", "4e", 0.0667, 0.1578, 0.6972], ["S", "4e", 0.366, 0.6544, 0.0638]], "relaxed_in": "r²SCAN+rVV10", "starting_structure": "a calculated one from the Materials Cloud three-dimensional crystals database, as copied in the data set Massive Atomic Diversity"}, "ground_state": {"method": "r²SCAN+rVV10", "program": "dft", "energy_above_hull_meV_per_atom": 7, "magnetic_order": "none"}, "notes_on_the_results": {"notes": ["By Löwdin's projections, O1's p orbital along the axis of Vzz holds 1.62 electrons, and the two across it 1.54 each on average; O2's p orbital along the axis of Vzz holds 1.62 electrons, and the two across it 1.54 each on average. These counts move charge from anions to cations, so they compare only between sites with like neighbours, and to about 0.03 electron. In our tests an imbalance of under 0.2 electron followed the gradient poorly.", "Where the asymmetry is near 1, Vzz's sign and axis say little.", "The remaining notes are on the crystal's structure and ground state.", "The crystal lies 7 meV per atom above another structure of this formula, one from the Materials Project in space group C2/c."]}, "run_times": {"this_property": ["r²SCAN+rVV10 single point with electric field gradients (28 atoms, 48 k-points): 25 s on 16 vCPUs (AMD EPYC).", "r²SCAN+rVV10 single point (28 atoms, 48 k-points): 38 s on 16 vCPUs (AMD EPYC).", "Together these used 17 vCPU-minutes."]}}